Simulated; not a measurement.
{"formula": "PbSe", "space_group": "Fm-3m", "property": "the optical frequencies, with the atoms that move in each", "method": {"name": "lattice dynamics at Γ, starting from the crystal as relaxed in PBEsol", "program": "our DFT code", "run_in": "PBEsol", "as_run": ["Our DFT code calculated the vibrations at Γ by perturbation theory in PBEsol, for the relaxed crystal."], "in_general": "The harmonic frequencies at the zone centre of the primitive cell are calculated in the ground state's own method and magnetic order, for a metal or an insulator. They leave out the longitudinal shift, anharmonicity and the rest of the zone, so they can't show that a crystal is stable. Against 15 or more crystals' measurements, r²SCAN's and HSE06's highest frequency was typically 2 or 3% off, more if soft. Our DFT code gives the force constants, or VASP the forces on displaced atoms, from which our own scripts take them. The scripts impose the crystal's symmetry and the acoustic sum rule, and find the modes."}, "notes": ["Our DFT code calculated the vibrations at Γ by perturbation theory in PBEsol, for the relaxed crystal."], "structure": {"cell": {"a": 6.1}, "sites": [["Pb", "4a", 0, 0, 0], ["Se", "4b", 0.5, 0.5, 0.5]], "relaxed_in": "PBEsol", "starting_structure": "a measured one from the Crystallography Open Database"}, "values": {"lowest_optical_vibration_at_Γ_in_cm⁻¹": 50, "highest_vibration_at_Γ_without_the_longitudinal_shift_in_cm⁻¹": 50}, "notes_on_the_results": {"notes": ["Optical vibrations at Γ in cm⁻¹: 50 (×3). Its kinetic energy is 72% Se and 28% Pb. In a polar crystal these are the transverse frequencies.", "Each element's frequency in cm⁻¹, if one of its atoms moved in every primitive cell, all in step, with the other atoms held, as a root mean square over sites and directions: Pb 26 and Se 43. The root mean square of all the frequencies at Γ, with the three acoustic ones as zero, is 36 cm⁻¹."]}, "run_times": {"this_calculation": ["Our DFT code, PBEsol DFPT Γ-point phonons with their ground state, 2 runs (2 atoms): 6 s (9×9×9 k-mesh) and 15 s (14×14×14 k-mesh) on 4 vCPUs (Intel Xeon)."]}}